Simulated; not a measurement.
{"formula": "CsRb2CuCl5", "space_group": "I422", "property": "magnetic ordering temperature, exchange couplings and magnons", "method": {"name": "r²SCAN+U+rVV10 (U = 3 eV on Cu) fit to collinear orders' energies, with a classical Monte Carlo", "program": "The DFT code and UppASD 6.0.2", "known_error": "Our tests had too few crystals with such spins to give its error."}, "notes": ["These values belong to the calculated collinear order, which may well not be the real one, and another order would have others.", "The couplings are from the energies of collinear orders, with the relaxed crystal held. 11 runs were made, in cells of up to 36 atoms. The k-meshes have 16 to 32 points.", "The Curie–Weiss temperature is much rougher than an ordering temperature, and can have the wrong sign where couplings compete.", "With the same couplings, quantum spins S would have mean-field and Curie–Weiss temperatures (S + 1)/S times as large as these classical ones.", "With a U the couplings and magnons may still be too strong. Classical spins order too low, which can hide that in the temperature.", "The remaining notes are on the crystal's structure and ground state.", "In our tests on five chlorides and bromides, the gap in r²SCAN with a U was up to 1.5 eV too narrow.", "r²SCAN+U+rVV10 can choose the wrong magnetic order, or give one to a crystal that really has none.", "With a U, an order of the d orbitals can distort a crystal far more than it really does."], "caution": "Some of these results are doubtful; see the notes after them.", "values": {"curie_temperature_K": null}, "structure": {"cell": {"a": 8.745, "c": 14.343}, "sites": [["Cs", "2a", 0, 0, 0], ["Cs", "2b", 0, 0, 0.5], ["Rb", "8j", 0.1647, 0.6647, 0.25], ["Cu", "4c", 0, 0.5, 0], ["Cl", "4e", 0, 0, 0.2595], ["Cl", "16k", 0.1241, 0.3481, 0.1006]], "relaxed_in": "r²SCAN+U+rVV10 (U = 3 eV on Cu)", "starting_structure": "a calculated one from the Alexandria database"}, "ground_state": {"method": "r²SCAN+U+rVV10", "program": "dft", "energy_above_hull_meV_per_atom": 10, "magnetic_order": "ferromagnetic", "kind_of_order_is_decided_in_this_method": false}, "notes_on_the_results": {"notes": ["The fit is too poor for any of the figures below to be given as a value. Such a misfit comes from couplings of more than two spins, from orbitals that are filled differently in different orders, or from longer couplings than could be fitted.", "They are fitted to E = −Σ J e·e over pairs of unit vectors, so a positive J favours parallel spins. There are 4 couplings, out to 8.7 Å, which take in those of longer bonds. Of the couplings, 3 are too small to tell from none, and taken as none. The fit misses the energies by 0.02 meV per spin, where those energies span 0.15 meV per spin. The spins are Cu 1.0 μB, by the orders' net moments.", "The chief couplings in meV, each with the first atom's number of such neighbours: Cu–Cu +0.03 (4 at 6.18 Å).", "All of one atom's couplings add up to: Cu +0.12 meV.", "In the model this order is stable against every small turn, so no spiral, canting or other order lies lower.", "In a classical Monte Carlo (UppASD) it orders at 0.20 K, against 0.46 K in mean field. In one direction its order has next to no stiffness, since its layers or chains are hardly coupled or since couplings cancel, and a lone layer or chain of such spins never quite orders. So the Monte Carlo's figure is only an estimate: the temperature at which the order spreads across the finite sample that was simulated, or across one of its layers. Whether and where the real crystal orders would depend on its anisotropy and on quantum fluctuations, which are left out. The Curie–Weiss temperature is +0.46 K for these classical spins.", "Magnons, by UppASD's linear spin-wave theory without anisotropy: their band is 0.48 meV wide, and some spins twist almost freely, at least in one direction, so no stiffness is given for the long waves.", "The remaining notes are on the crystal's structure and ground state.", "The crystal's relaxation began in space group I4/mcm with 18 atoms in the primitive cell, and didn't keep that symmetry.", "The magnetic order is undecided, since the lowest states are too close to rank with confidence."]}, "run_times": {"this_property": ["r²SCAN+U+rVV10 single point, 10 runs (spin-polarised): from 18 s (36 atoms, 16 k-points) to 67 s (36 atoms, 25 k-points) on 16 vCPUs, summing to 6.2 min.", "r²SCAN+U+rVV10 single point (18 atoms, 32 k-points, spin-polarised): 49 s on 4 vCPUs (Intel Xeon).", "UppASD, classical Heisenberg Monte Carlo temperature scan with the model's ground state and spin waves (2 spins and 4 couplings per cell, supercells of some thousands of spins): 28 s on 16 vCPUs (AMD EPYC).", "Together these used 1.8 vCPU-hours."]}}